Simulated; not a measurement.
{"formula": "SrBi6V4O20", "space_group": "P-1", "property": "electronic permittivity and Born charges", "method": {"name": "HSE06 perturbation theory, with the ions held, on the structure from r²SCAN", "program": "dft", "known_error": "In our tests of HSE06 on 19 crystals without moments, the electronic permittivity was typically 2% from the measured one, and at worst 35% too low."}, "notes": ["Those differ slightly, which adds to the error of any difference between the runs, and can by itself fail a check.", "The indices and the reflectance, at normal incidence, hold well below the gap and above the vibrations, and the polarisability is by Clausius and Mossotti's relation. A single permittivity is a mean over directions, and the single index and the reflectance follow from the mean electronic permittivity. The principal indices are listed lowest first, and the birefringence is their spread.", "Tensors have x along a and y in the plane of a and b, and a Born tensor is that of the atom at its site's listed position, with a row for each direction of the field. An element's sites are numbered in the structure's order.", "The structure's stability wasn't tested in HSE06.", "The values leave out spin–orbit coupling.", "The remaining notes are on the crystal's structure and ground state.", "With spin–orbit coupling a gap in r²SCAN is usually too narrow, so it needn't be nearer the real one than the gap without."], "caution": "Some of these results are doubtful; see the notes after them.", "values": {"electronic_permittivity": 4.69, "refractive_index": 2.17, "principal_refractive_indices": [2.105, 2.187, 2.207], "birefringence": 0.102, "reflectance_below_the_gap": 0.136, "electronic_polarisability_Å3_per_formula_unit": 60.9, "electronic_permittivity_tensor": [[4.75, 0.14, -0.12], [0.14, 4.7, 0.12], [-0.12, 0.12, 4.64]], "born_charges_e": [{"site": "Sr", "mean": 2.66, "tensor": [[2.3, 0.25, 0.41], [-0.18, 2.87, 0.1], [0.43, 0.06, 2.79]]}, {"site": "Bi1", "mean": 4.8, "tensor": [[5.65, 0, -0.18], [0.41, 4.71, -0.71], [0.1, -0.73, 4.04]]}, {"site": "Bi2", "mean": 4.64, "tensor": [[4.37, 0.1, -1.03], [0.32, 4.88, 0.5], [-0.21, 0.47, 4.67]]}, {"site": "Bi3", "mean": 5.12, "tensor": [[5.3, -0.08, 0], [0.56, 4.48, -0.1], [-0.69, 0.25, 5.57]]}, {"site": "V1", "mean": 4.33, "tensor": [[4.55, 0.38, 0.05], [0.04, 4.51, 0.89], [-0.47, -0.01, 3.95]]}, {"site": "V2", "mean": 4.16, "tensor": [[3.99, 0.79, 0.19], [-0.77, 4.4, 0.26], [-0.07, 0.55, 4.09]]}, {"site": "O1", "mean": -2.22, "tensor": [[-1.41, -0.26, -1.17], [-0.27, -1.67, -0.52], [-1.15, -0.23, -3.57]]}, {"site": "O2", "mean": -2.32, "tensor": [[-4.08, -1.57, 0.31], [-1.12, -1.77, -0.07], [0.22, 0.05, -1.1]]}, {"site": "O3", "mean": -2.44, "tensor": [[-3.48, -1.21, 1.28], [-1.0, -1.92, 0.99], [1.58, 1.11, -1.92]]}, {"site": "O4", "mean": -2.52, "tensor": [[-0.84, -0.31, -0.4], [-0.12, -4.59, -1.05], [-0.35, -0.96, -2.12]]}, {"site": "O5", "mean": -2.45, "tensor": [[-4.2, 1.01, 0.61], [1.02, -1.29, 0.07], [0.4, 0.08, -1.85]]}, {"site": "O6", "mean": -2.65, "tensor": [[-1.5, -0.21, -0.6], [-0.33, -3.24, -0.15], [-0.65, -0.37, -3.22]]}, {"site": "O7", "mean": -2.2, "tensor": [[-1.91, -0.03, 1.28], [0.07, -0.91, -0.32], [1.39, -0.4, -3.8]]}, {"site": "O8", "mean": -2.4, "tensor": [[-1.05, 0.21, -0.21], [0.28, -4.12, -1.26], [-0.17, -1.13, -2.02]]}, {"site": "O9", "mean": -2.87, "tensor": [[-2.73, 0.23, 0.51], [0.04, -3.3, 0.57], [0.74, 0.56, -2.57]]}, {"site": "O10", "mean": -2.32, "tensor": [[-3.8, 0.84, -0.83], [0.96, -1.59, 0.85], [-0.9, 0.73, -1.55]]}]}, "structure": {"cell": {"a": 7.149, "b": 7.95, "c": 9.384, "alpha": 106.65, "beta": 93.75, "gamma": 112.68}, "sites": [["Sr", "1a", 0, 0, 0], ["Bi", "2i", 0.2008, 0.7104, 0.6705], ["Bi", "2i", 0.3438, 0.1264, 0.519], ["Bi", "2i", 0.4235, 0.7913, 0.0713], ["V", "2i", 0.0533, 0.275, 0.7596], ["V", "2i", 0.3446, 0.3945, 0.2607], ["O", "2i", 0.0529, 0.791, 0.4258], ["O", "2i", 0.1059, 0.2439, 0.2741], ["O", "2i", 0.1296, 0.8314, 0.1447], ["O", "2i", 0.1692, 0.5254, 0.837], ["O", "2i", 0.2318, 0.1804, 0.7575], ["O", "2i", 0.3345, 0.9097, 0.8959], ["O", "2i", 0.3541, 0.3048, 0.0751], ["O", "2i", 0.3745, 0.6313, 0.3143], ["O", "2i", 0.4453, 0.9636, 0.6281], ["O", "2i", 0.4691, 0.6257, 0.6305]], "relaxed_in": "r²SCAN", "starting_structure": "a calculated one from the Materials Project"}, "ground_state": {"method": "r²SCAN", "program": "dft", "energy_above_hull_meV_per_atom": 0, "magnetic_order": "none"}, "notes_on_the_results": {"notes": ["The field's k-mesh was a little too coarse. So HSE06's response is corrected by two thirds of the change that r²SCAN shows from that mesh to a converged one, since HSE06's electronic permittivity changed by about that share in our tests. Uncorrected, the mean electronic permittivity is 4.64.", "The remaining notes are on the crystal's structure and ground state.", "The ground state's band edges weren't searched for again with spin–orbit coupling, so its gap with that may be too wide.", "Without spin–orbit coupling, a wide gap in r²SCAN of an oxide of Bi is typically within about 10% of the measured edge of absorption."]}, "run_times": {"this_property": ["HSE06 single point (31 atoms, 8 k-points): 30 s on 16 vCPUs (AMD EPYC).", "HSE06 DFPT permittivity and Born charges with their ground state (31 atoms, 8 k-points): 21 min on 16 vCPUs (AMD EPYC).", "r²SCAN DFPT permittivity and Born charges with their ground state (31 atoms, 8 k-points): 2.6 min on 16 vCPUs (AMD EPYC).", "r²SCAN DFPT permittivity and Born charges with their ground state (31 atoms, 24 k-points, further k-points of its own for the field's response): 39 s on 16 vCPUs (AMD EPYC).", "Together these used 6.5 vCPU-hours."]}}